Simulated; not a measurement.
{"formula": "ScZr2Co2", "space_group": "P4/mbm", "property": "magnetic ground state among collinear orders", "method": {"name": "r²SCAN", "program": "dft", "known_error": "On metals of V to Ni other than oxides and halides in our tests, it told rightly whether a magnet has a net moment or is an antiferromagnet in 82 of 96, made strong magnets' net moments 14% too large on average, and gave moments to 13 of 22 that have no magnetic order. Its competing phases and elements may have used any of our builds. Put on one zero, their energies agreed within 0.13 meV per atom in nine of ten, but about one magnetic run in fifty ended in another state."}, "notes": ["The moments are spins alone, and a site's is that within a sphere whose radius is about 0.4 of its atom's shortest bond.", "r²SCAN puts the magnetic metals Cr, Fe and Co too low in energy beside many of their compounds, so one that has been made can seem unstable, most of all where that element is among its competing phases.", "Plain r²SCAN's moments in the antiferromagnetic metals that we tested were about right where the measured ones are large, but 1 to 2 μB too high where those are about 2 μB or less. Plain r²SCAN also gives moments, small or large, to many metals that have no magnetic order."], "caution": "Some of these results are doubtful; see the notes after them.", "structure": {"cell": {"a": 7.36, "c": 3.277}, "sites": [["Sc", "2a", 0, 0, 0], ["Zr", "4h", 0.1617, 0.6617, 0.5], ["Co", "4g", 0.3687, 0.8687, 0]], "relaxed_in": "r²SCAN", "starting_structure": "a calculated one from the Alexandria database"}, "values": {"magnetic_order": "antiferromagnetic", "kind_of_order_is_decided_in_this_method": true, "net_moment_μB_per_formula_unit": 0.0, "site_moments_μB": {"Co": [1.22, -1.22]}, "list_of_orders": [{"order": "the ground state's order (spins opposed in none of the Co–Co pairs at 2.72 Å, none at 3.26 Å, all at 4.06 Å and none at 5.74 Å)", "energy_meV_per_magnetic_atom": -63}, {"order": "spins opposed in none of the Co–Co pairs at 2.72 Å, none at 3.26 Å, half at 4.06 Å and all at 5.74 Å", "energy_meV_per_magnetic_atom": -32}, {"order": "spins opposed in all of the Co–Co pairs at 2.72 Å, none at 3.26 Å, half at 4.06 Å and all at 5.74 Å", "energy_meV_per_magnetic_atom": -31}, {"order": "spins opposed in half of the Co–Co pairs at 2.72 Å, none at 3.26 Å, half at 4.06 Å and half at 5.74 Å", "energy_meV_per_magnetic_atom": -28}, {"order": "parallel spins (0.8 μB on Co)", "energy_meV_per_magnetic_atom": 0}]}, "ground_state": {"method": "r²SCAN", "program": "dft", "energy_above_hull_meV_per_atom": 128}, "notes_on_the_results": {"notes": ["By their coarse meshes of k-points, the list's energies can be several meV off.", "Spins are parallel out to 3.28 Å, and opposed in all of the Co–Co pairs at 4.07 Å and in none at 4.27 Å. The spins form (100) layers 1.8 to 1.9 Å apart, two up and two down.", "This is the lowest state found from 12 collinear starts. The list's distances and energies, per Co, are from rougher runs with fewer k-points, on the structure relaxed from parallel spins. With the two compared states relaxed and with the full k-points, this state lies 68 meV per Co below parallel spins. The list leaves out further states, from −13.5 up."]}}